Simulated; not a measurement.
{"formula": "Cs3RbPu2Br9", "space_group": "C2/m", "property": "plasma frequency and Fermi velocity", "method": {"name": "r²SCAN+U (U = 1 eV on Pu)", "program": "The DFT code and BoltzTraP2 26.3.1", "known_error": "In our tests on 28 metals, its plasma frequencies missed the measured ones by 13% in the median and were mostly too high, most of all in the magnets Fe and FeSn, at 1.7 and 2.6 times the measured."}, "notes": ["BoltzTraP2 interpolated the bands from 641 irreducible k-points. The sums over the Fermi surface are at 300 K, without spin–orbit coupling. The plasma frequency is Drude's, unscreened. All electrons are taken to have one mean free path λ, which isn't calculated. Correlations that make electrons heavier are left out.", "In reality an actinide's 5f bands are much changed by spin–orbit coupling and by correlation, which are left out, so these figures are only a rough guide wherever those bands reach the Fermi level.", "These figures depend on the U, and this method can leave a real Mott insulator metallic.", "These are the figures of the magnetic order that is given, and can change much with that order.", "The remaining notes are on the crystal's structure and ground state.", "In our tests, r²SCAN+U put plutonium's dihalides, Pu₂Cl₅ and Pu₂Br₅ 40 to 110 meV per atom below mixtures of the metal and the trihalide. That is doubtful, since a study of the phase diagram of Pu and PuCl₃ found no lower chloride (Los Alamos report LADC-5728).", "The ground state's moments on plutonium are the spins alone, without the orbital moments that spin–orbit coupling brings. The real moments on plutonium, and their order, may be quite different, and in many such metals they vanish.", "An order of f orbitals can distort a crystal far more here than it really does.", "r²SCAN+U can choose the wrong magnetic order, or give one to a crystal that really has none."], "caution": "Some of these results are doubtful; see the notes after them.", "structure": {"cell": {"a": 14.226, "b": 8.256, "c": 11.494, "beta": 90.49}, "sites": [["Cs", "2a", 0, 0, 0], ["Cs", "4i", 0.33, 0, 0.7368], ["Rb", "2c", 0, 0, 0.5], ["Pu", "4i", 0.3347, 0, 0.1616], ["Br", "2b", 0, 0.5, 0], ["Br", "4e", 0.25, 0.25, 0], ["Br", "4i", 0.1675, 0, 0.2964], ["Br", "8j", 0.0764, 0.2396, 0.7158]], "relaxed_in": "r²SCAN+U (U = 1 eV on Pu)", "starting_structure": "a calculated one from the Alexandria database"}, "values": {"plasma_frequency_eV": 0.25, "rms_fermi_velocity_1e5_m_per_s": 0.52, "resistivity_times_mean_free_path_1e-16_ohm_m2": 447, "lowest_plasma_frequency_eV": 0.02, "highest_plasma_frequency_eV": 0.4, "resistivity_times_mean_free_path_along_best_axis_1e-16_ohm_m2": 176, "resistivity_times_mean_free_path_along_worst_axis_1e-16_ohm_m2": null, "spin_polarisation_of_current_percent": 100}, "ground_state": {"method": "r²SCAN+U", "program": "dft", "energy_above_hull_meV_per_atom": 15, "magnetic_order": "ferromagnetic", "kind_of_order_is_decided_in_this_method": false}, "notes_on_the_results": {"notes": ["The plasma frequency is 0.40 eV along b, 0.15 along a and 0.02 along c, with a root mean square of 0.25.", "The resistivity times λ is 176 × 10⁻¹⁶ Ω m² along b, 1000 along a and 26000 along c, with a harmonic mean of 447. A product of over 999 isn't given as a value, since it is only rough, and the k-mesh's noise can make it far too low.", "The mean plasma frequency is 0.25 eV for the majority spin and 0.00 eV for the minority spin, which add in squares. In these sums the two spins have 0.39 and 0.00 states per eV and atom. With one relaxation time, the current's spin polarisation is 100%, in favour of the majority spin.", "A plasma frequency under 0.2 eV may be mostly the k-mesh's noise.", "The remaining notes are on the crystal's structure and ground state.", "The crystal's relaxation began in space group P-3m1 with 15 atoms in the primitive cell, and didn't keep that symmetry.", "The lowest calculated mixture of competing phases rests on the fitted energy of Pu, with which that metal's compounds can be off by 1 eV for each of its atoms. Alloys and other metal-rich compounds of Pu are left out in r²SCAN+U, and one of them might lower the mixture.", "The magnetic order is undecided, since the lowest states are too close to rank with confidence.", "The ground state's Fermi level lies about 0.2 eV above a gap of about 0.9 eV, with 1 electron between them for every 15 atoms, and about 0.1 eV below a gap of about 0.6 eV, with 1 hole between them for every 15 atoms.", "The crystal comes out as a metal with its U, which suits insulators: a U favours moments, and an order of charges or orbitals that would open a gap can be missed."]}, "run_times": {"this_property": ["r²SCAN+U single point with band energies, 7 runs (15 atoms, 144 k-points, spin-polarised): from 2.7 min (bands at 39 k-points) to 6.4 min (bands at 320 k-points) on 16 vCPUs, summing to 33 min.", "BoltzTraP2, band interpolation and Boltzmann transport, 4 runs (15 atoms, 2 bands): from 1 s (39 irreducible k-points) to 3 s (641 irreducible k-points) on 4 vCPUs, summing to 7 s.", "Together these used 8.7 vCPU-hours."]}}